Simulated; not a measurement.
{"formula": "SrBiS2F", "space_group": "P4/nmm", "property": "Bader charges", "method": {"name": "r²SCAN+rVV10, with Bader's analysis of the density", "program": "our DFT code", "known_error": "In our tests on over 100 crystals, our DFT code's and VASP's mean charges of an element differed by 0.01 e in the median, and by about 0.3 e at most, in perchlorates, where our DFT code's match a calculation with all the electrons."}, "notes": ["Sites are numbered by element in the order of the structure's list, and are given only where an element's atoms differ by 0.05 e or more.", "A Bader charge is not an oxidation state: in a salt it's usually smaller, and in an alloy it also counts how the atoms share the space.", "Our own script averages the atoms' charges, and gives any maximum of the density on a bond between two like atoms of a non-metal or metalloid to those atoms.", "The values leave out spin–orbit coupling.", "The remaining notes are on the crystal's structure and ground state.", "The ground state's two gaps alone don't show whether spin–orbit coupling has inverted the bands.", "Without spin–orbit coupling, the gap in r²SCAN+rVV10 of a compound of Pb, Bi or Po can be far wider than the real one, as it is in PbTe and Bi₂Te₃.", "With spin–orbit coupling a gap in r²SCAN+rVV10 is usually too narrow, unless the bands are inverted, so it needn't be nearer the real one than the gap without."], "values": {"mean_charges_e": {"Sr": 1.64, "Bi": 1.33, "S": -1.06, "F": -0.85}, "charges_of_unlike_sites_e": {"S1": -0.99, "S2": -1.13}, "mean_basin_volumes_Å3": {"Sr": 17.0, "Bi": 23.0, "S": 29.8, "F": 13.3}}, "structure": {"origin_choice": 2, "cell": {"a": 4.03, "c": 13.905}, "sites": [["Sr", "2c", 0.25, 0.25, 0.1031], ["Bi", "2c", 0.25, 0.25, 0.6315], ["S", "2c", 0.25, 0.25, 0.3892], ["S", "2c", 0.25, 0.25, 0.81], ["F", "2a", 0.75, 0.25, 0]], "relaxed_in": "r²SCAN+rVV10", "starting_structure": "a measured one from the Crystallography Open Database"}, "ground_state": {"method": "r²SCAN+rVV10", "program": "our DFT code", "energy_above_hull_meV_per_atom": 0, "magnetic_order": "none"}, "run_times": {"this_property": ["Our DFT code, r²SCAN+rVV10 single point with Bader charges (10 atoms, 243 k-points): 17 s on 4 vCPUs (Intel Xeon)."]}}